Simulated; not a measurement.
{"formula": "SbAsTeSe2", "space_group": "R3m", "property": "point defect", "of": {"defect": "Se vacancy", "site": ["Se", "3a", 0, 0, 0.3875]}, "method": {"name": "HSE06 supercell at one k-point, with the atoms held where r²SCAN+rVV10 left them after a search in PBEsol, and corrected for its size", "program": "VASP 6.6.1, with our DFT code for the band gap and the permittivities, and pydefect 0.10.1 for the correction", "known_error": "Seven anion vacancies' levels were 0.5 eV from measured ones on average."}, "notes": ["A shallow level's depth isn't the hybrid's own, since the model takes its mass and permittivity from the study in r²SCAN.", "The remaining notes are on the crystal's structure and ground state.", "The ground state's two gaps alone don't show whether spin–orbit coupling has inverted the bands.", "Without spin–orbit coupling, a narrow gap in r²SCAN+rVV10 of a compound of Sb, Te, Hg or Tl can be too wide as well as too narrow.", "With spin–orbit coupling a gap in r²SCAN+rVV10 is usually too narrow, unless the bands are inverted, so it needn't be nearer the real one than the gap without."], "caution": "Some of these results are doubtful; see the notes after them.", "values": {"host_band_gap_eV": 0.48, "stable_charges": [2, 1, 0], "further_charges_may_be_stable": true, "transition_levels": [{"charges": "+2/+1", "above_valence_band_eV": 0.48, "below_conduction_band_eV": 0.0, "kind": "shallow donor"}, {"charges": "+1/0", "above_valence_band_eV": 0.48, "below_conduction_band_eV": 0.0, "kind": "shallow donor"}]}, "structure": {"cell": {"a": 3.994, "c": 29.117}, "sites": [["Sb", "3a", 0, 0, 0], ["As", "3a", 0, 0, 0.2115], ["Te", "3a", 0, 0, 0.8235], ["Se", "3a", 0, 0, 0.3875], ["Se", "3a", 0, 0, 0.6035]], "relaxed_in": "r²SCAN+rVV10", "starting_structure": "a calculated one, made by putting other elements into a structure from the Materials Project or the Crystallography Open Database and relaxing it with the learned potential PET-OMat"}, "ground_state": {"method": "r²SCAN+rVV10", "program": "our DFT code", "energy_above_hull_meV_per_atom": 6, "magnetic_order": "none"}, "notes_on_the_results": {"notes": ["Charges from +2 to 0 were calculated, in a supercell of 50 atoms whose images lie 10.6 Å apart. There, at one mean-value k-point, away from Γ, VASP relaxed eight defect structures with PBEsol, and then, with r²SCAN+rVV10, the best at each charge that the defect held. A relaxation stops, often at its first step in the second functional, once it is predicted to gain under 4 meV more in the first or 8 meV in the second, and that gain is counted. One that runs out of steps may have up to 50 meV left. The size correction (after Kumagai and Oba) uses a static permittivity of 20 to over 200 by axis, from our DFT code's perturbation theory with r²SCAN. That functional gives this crystal a direct gap of only 0.30 eV, so the permittivity is a rough one, from a coarse k-mesh that avoids the points of high symmetry. Of two sites it is on the one that is lowest at a charge of +2, by 0.26 eV in PBEsol. Its other charges were started only there, and on another site its levels may differ.", "VASP then ran HSE06 on two of the defect's structures and on the perfect cell, with the atoms held. Those are the states that were stable in r²SCAN or might become so, and the hybrid hasn't tested any other charge. The valence-band top is the perfect cell's highest level, moved by r²SCAN's step from its k-point to the true top, and the gap of 0.5 eV is HSE06's by our DFT code. These values leave out spin–orbit coupling, which narrows the ground state's gap by 0.13 eV.", "As the Fermi level rises through the gap, the defect's charge seems to go from +2 to +1, then 0. (+2/+1) is shallow: no deeper state of its electron was found, and a hydrogen-like model with a calculated band mass of 0.14 free-electron masses binds it by under 0.01 eV. (+1/0) is shallow: no deeper state of its electron was found, and a hydrogen-like model with a calculated band mass of 0.14 free-electron masses binds it by under 0.01 eV. No negative state was found to be stable in the gap.", "Counting from the valence-band top, the study from r²SCAN+rVV10's energies, in the same gap, has (+2/0) at 0.39 eV.", "At a charge of +2, its 3 nearest Sb (at first 2.79 Å away) move about 0.05 Å outwards.", "No run was made at a negative charge, since the search stops where PBEsol shows no level of the defect's own for more electrons, so such a state isn't ruled out.", "The study in r²SCAN has these doubts, which the hybrid hasn't tested. A separate search, for the crystal's doping limits, found this defect lower, with a formation energy at the valence-band top of 2.06 eV at a charge of −2, though perhaps on another site. So a stable charge or a level may be missing or wrong here."]}, "run_times": {"this_property": ["Our DFT code, r²SCAN single point, 2 runs (5 atoms): 6 s (100 k-points) and 8 s (392 k-points) on 4 vCPUs (AMD EPYC).", "Our DFT code, r²SCAN single point with band energies, 3 runs (5 atoms, 200 k-points): from 6 s (bands at 3 k-points) to 18 s (bands at 104 k-points) on 4 vCPUs (AMD EPYC), summing to 32 s.", "Our DFT code, HSE06 single point with band energies (5 atoms, 121 k-points, bands at 6 k-points): 71 s on 16 vCPUs (Intel Xeon).", "Our DFT code, r²SCAN single point with band energies (5 atoms, 169 k-points, bands at 4 k-points): 5 s on 4 vCPUs (AMD EPYC 9R45).", "Our DFT code, r²SCAN DFPT permittivity and Born charges with their ground state (5 atoms, 100 k-points): 3.9 min on 4 vCPUs (AMD EPYC 9R45).", "Our DFT code, r²SCAN DFPT Γ-point phonons with their ground state (5 atoms, 100 k-points): 17 min on 4 vCPUs (Intel Xeon Platinum 8375C).", "pydefect, finite-size charge corrections, 7 runs: 2 to 4 s each on 4 vCPUs (AMD EPYC), summing to 18 s.", "Its runs, timed or not, include those on the perfect crystal, and the semilocal search for the defect's structures."]}}